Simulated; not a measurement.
{"formula": "Ba2CaPd3O6", "space_group": "Fmmm", "property": "point defect", "of": {"defect": "Pd on Ca's site"}, "method": {"name": "HSE06 supercell at one k-point, with the atoms held where r²SCAN left them after a search in PBEsol, and corrected for its size", "program": "VASP 6.6.1, with our DFT code for the band gap and the permittivities, and pydefect 0.10.1 for the correction"}, "notes": ["Charges from +2 to −2 were calculated, in a supercell of 96 atoms whose images lie 11.5 Å apart. There, at one mean-value k-point, away from Γ, VASP relaxed 18 defect structures with PBEsol, and then, with r²SCAN, the best at each charge that the defect held. A relaxation stops, often at its first step in the second functional, once it is predicted to gain under 4 meV more in the first or 8 meV in the second, and that gain is counted. One that runs out of steps may have up to 50 meV left. The size correction (after Kumagai and Oba) uses a static permittivity of 12 to 67 by axis.", "VASP then ran HSE06 on four of the defect's structures and on the perfect cell, with the atoms held. Those are the states that were stable in r²SCAN or might become so, with any other spin that lay lowest in PBEsol but that neither of the two could hold, and the hybrid hasn't tested any other charge. The valence-band top is the perfect cell's highest level, moved by r²SCAN's step from its k-point to the true top, and the gap of 3.1 eV is HSE06's by our DFT code.", "Where Pd has a partly filled d or f shell, its levels are less sure, since its structures and spins come from semilocal functionals, and a hybrid too can misplace such a shell.", "Each charge's spin was chosen at a k-point that splits degenerate levels, and in PBEsol unless another came close there, so a higher one may be the true one. An electron that might trap itself beside it wasn't sought. Only the nearest neighbours are listed, so longer bonds may be left out.", "The remaining notes are on the crystal's structure and ground state.", "In our tests on compounds of Rh, Ir, Pd, Pt or Au with oxygen or a halogen, the gap in r²SCAN was typically 30 to 50% narrower than HSE06's, which may itself be too wide."], "values": {"host_band_gap_eV": 3.06, "stable_charges": [1, 0, -1, -2], "transition_levels": [{"charges": "+1/0", "above_valence_band_eV": 0.08, "below_conduction_band_eV": 2.98}, {"charges": "0/-1", "above_valence_band_eV": 1.37, "below_conduction_band_eV": 1.69}, {"charges": "-1/-2", "above_valence_band_eV": 2.43, "below_conduction_band_eV": 0.63}]}, "structure": {"cell": {"a": 8.768, "b": 11.472, "c": 15.015}, "sites": [["Ba", "8f", 0.25, 0.25, 0.25], ["Ba", "8h", 0, 0.2319, 0], ["Ca", "8i", 0, 0, 0.3291], ["Pd", "8g", 0.3257, 0, 0], ["Pd", "16n", 0.1584, 0, 0.1516], ["O", "16m", 0, 0.1175, 0.1947], ["O", "32p", 0.1875, 0.1171, 0.3986]], "relaxed_in": "r²SCAN", "starting_structure": "a measured one from the Crystallography Open Database"}, "ground_state": {"method": "r²SCAN", "program": "our DFT code", "energy_above_hull_meV_per_atom": 0, "magnetic_order": "none"}, "notes_on_the_results": {"notes": ["As the Fermi level rises through the gap, the defect's charge goes from +1 to 0, then −1, then −2. (+1/0) lies 0.08 eV above the valence-band top and 2.98 eV below the conduction-band bottom. (0/−1) lies 1.37 eV above the valence-band top and 1.69 eV below the conduction-band bottom. (−1/−2) lies 2.43 eV above the valence-band top and 0.63 eV below the conduction-band bottom.", "Counting from the valence-band top, the study from r²SCAN's energies, in the same gap, has (+1/0) at 0.68 eV; (0/−1) at 1.57 eV; (−1/−2) at 2.37 eV.", "At a charge of 0, with two unpaired electrons and 60% of the atoms' spin on one Pd, it has 3 O at 2.16 Å, where Ca had 6 O at 2.37 to 2.43 Å (of which 3 O are now 2.93 Å away), and lies 0.5 Å off the site. At a charge of −1, with one unpaired electron and 72% of the atoms' spin on one Pd, it has 3 O at 2.17 to 2.31 Å, where Ca had 6 O at 2.37 to 2.43 Å (of which 3 O are now 2.99 to 3.18 Å away), and lies 0.7 Å off the site. At a charge of +1, with one unpaired electron and 80% of the atoms' spin on one Pd and one O, it has 3 O at 2.07 to 2.15 Å, where Ca had 6 O at 2.37 to 2.43 Å (of which 3 O are now 2.80 to 2.96 Å away), and lies 0.5 Å off the site. At a charge of −2, it has 6 O at 2.61 to 2.80 Å and 5 Pd at 2.99 to 3.18 Å, where Ca had 6 O at 2.37 to 2.43 Å and 5 Pd at 3.00 Å.", "The level (+1/0) lies so near the valence-band top that the charge +1 may not be stable. In the study in r²SCAN, the last electron at a charge of −2 is bound hardly more deeply, if at all, than one that traps itself in the perfect crystal, which gains 0.82 eV with its self-interaction avoided. So it may belong or pass to the host, and that charge may not be stable. In such a compound of Pd, HSE06's gap may be too wide as well as too narrow, and the levels' depths err with it."], "on_the_method": {"known_error": "This sort of defect wasn't checked systematically, but donors' levels deeper than 0.1 eV were 0.3 eV from measured ones on average, and anion vacancies' 0.5 eV."}}, "run_times": {"this_property": ["Our DFT code, r²SCAN single point (24 atoms, 32 k-points): 20 s on 4 vCPUs (Intel Xeon).", "Our DFT code, HSE06 single point with band energies (24 atoms, 32 k-points, bands at 5 k-points): 2.7 min on 16 vCPUs (AMD EPYC).", "Our DFT code, r²SCAN single point with band energies (24 atoms, 63 k-points, bands at 4 k-points): 27 s on 4 vCPUs (Intel Xeon).", "Our DFT code, r²SCAN DFPT Γ-point phonons, permittivity and Born charges with their ground state (24 atoms, 45 k-points, further k-points of its own for the field's response): 1.9 min on 16 vCPUs (AMD EPYC).", "Our DFT code, r²SCAN DFPT Γ-point phonons with their ground state (24 atoms, 189 k-points): 3.7 min on 16 vCPUs (AMD EPYC).", "pydefect, finite-size charge corrections, 21 runs: 2 to 3 s each on 4 vCPUs, summing to 50 s.", "Its runs, timed or not, include those on the perfect crystal, and the semilocal search for the defect's structures."]}}